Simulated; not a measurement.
{"material": "amorphous Si₅₆B₃₃Ti₁₁ oxide", "family": "silicate glasses and oxynitrides", "design": {"base": "Si", "second": "Ti", "second_percent": 11, "third": "B", "third_percent": 33, "fourth": null, "fourth_percent": 0, "nitrogen": 0}, "nominal_atomic_percent": {"B": 11.64, "O": 64.73, "Si": 19.75, "Ti": 3.88}, "method": "One cell of this glass, which learned potentials quenched from the melt and DFT then relaxed. One cell's values scatter about the glass's. Springs kept the hot anions from pairing. So fast a quench leaves more disorder than a real glass has, and the composition may really crystallise or unmix. VASP then calculated the cells in r²SCAN+rVV10 at one k-point, without spin. A cell counts as relaxed if no force is over 0.15 eV/Å. A learned potential proposes how the ions follow a strain or a field, and directions in which it slides are pinned. That can leave one cell's modulus a fifth too high. The moduli are Voigt's averages, an upper bound. Neighbours are counted within 1.32 times the cation's usual distance to its three nearest anions, and their means are over the cations. The mean bond length averages each kind of bond's median. The formation energy is from the elements' crystals and molecules, whose runs had their own cutoff and k-meshes, with no correction. The electrons' responses are plain r²SCAN's. The spectrum is of independent electrons on a finer mesh, with the empty bands raised by HSE06's shift. Tauc's line is fitted where α is 30,000 to 100,000 per cm, and no gap is given where it ends well below the cells' lowest transitions. The index is at 633 nm, from ε∞ in a finite field, with that spectrum's dispersion.", "check_against_measurements": {"summary": "Against measurements on dense films and bulk glasses of oxides and oxynitrides, this method's mean error, and its root-mean-square error in a change, were: density 1% low and 5% (45 cases); Young's modulus 18% low and 21% (29 cases); index 1% high and 3% (34 cases); dielectric constant κ 3% low and 37% (76 cases); Tauc gap 13% low and 23% (31 cases, and 1 with no value). Over amorphous materials of all sorts, they were 1% high and 2% for 50 bond lengths, and 1% high and 13% for 53 coordination numbers. No formation energy or thermal conductivity was compared.", "properties": {"density": {"bar": "met", "least_change_taken_as_resolved": "12%"}, "Young's modulus": {"bar": "missed, with an error in a change of 21% (23% among films), against a bar of 11% and 64% for predicting no change", "least_change_taken_as_resolved": "26%"}, "refractive index": {"bar": "missed, with an error in a change of 4.1% among films, against a bar of 3.5% and 19% for predicting no change", "least_change_taken_as_resolved": "7%"}, "dielectric constant κ": {"bar": "missed, with an error in a change of 37% (45% among films), against a bar of 15% and 90% for predicting no change", "least_change_taken_as_resolved": "57%"}, "Tauc gap": {"bar": "missed, with an error in a change of 23%, against a bar of 9% and 39% for predicting no change", "least_change_taken_as_resolved": "26%"}, "mean bond length": {"bar": "missed, with an error in a change of 2.7% among films, against a bar of 2% and 22% for predicting no change", "least_change_taken_as_resolved": "4%"}, "mean coordination number": {"bar": "missed, with an error in a change of 13% (15% among films), against a bar of 10% and 69% for predicting no change", "least_change_taken_as_resolved": "17%"}}}, "atoms_in_the_cell": {"B": 12, "O": 66, "Si": 20, "Ti": 4}, "density_g_per_cm3": 2.427, "youngs_modulus_gpa": 59.205, "mean_coordination": 3.806, "mean_bond_length_angstrom": 1.591, "formation_energy_ev_per_atom": -2.881, "bulk_modulus_gpa": 38.542, "shear_modulus_gpa": 23.796, "failures": [], "structure_from_the_learned_potential": {"cubic_cell_side_angstrom": 10.984, "positions_angstrom": {"B": [[4.91, 3.042, 0.71], [6.703, 5.608, 5.794], [6.237, 9.771, 6.211], [1.656, 9.945, 6.489], [3.588, 8.13, 3.826], [0.089, 7.891, 6.487], [4.11, 10.102, 2.464], [5.699, 6.991, 9.617], [8.816, 4.77, 8.586], [5.983, 10.424, 1.128], [5.538, 3.185, 3.17], [6.783, 0.732, 7.346]], "O": [[0.489, 6.604, 6.695], [7.47, 9.21, 6.081], [6.94, 4.318, 6.143], [6.645, 0.234, 0.224], [3.135, 10.09, 1.556], [4.261, 7.427, 1.229], [9.156, 5.477, 7.457], [10.066, 10.462, 8.83], [2.487, 10.546, 7.385], [1.564, 10.323, 5.167], [4.734, 10.575, 9.339], [2.501, 7.703, 3.123], [2.609, 4.065, 3.923], [8.311, 8.443, 3.788], [8.44, 1.717, 4.321], [9.834, 8.075, 5.931], [1.72, 3.08, 1.621], [9.556, 10.44, 4.855], [5.279, 10.85, 2.179], [6.106, 0.164, 6.325], [0.382, 4.118, 7.484], [7.066, 2.047, 7.459], [5.107, 3.577, 7.978], [3.465, 7.166, 7.166], [2.027, 9.648, 10.03], [4.733, 3.201, 2.059], [3.105, 1.947, 8.598], [4.168, 7.259, 4.69], [10.21, 4.867, 5.127], [6.042, 8.147, 8.961], [1.023, 0.133, 2.629], [9.164, 6.16, 2.95], [3.796, 3.114, 10.916], [0.131, 1.517, 4.669], [5.129, 9.018, 6.324], [4.656, 6.206, 9.295], [6.861, 3.481, 3.108], [9.442, 1.288, 6.724], [6.668, 7.056, 2.362], [0.915, 8.877, 6.91], [2.723, 5.481, 1.625], [8.313, 9.25, 10.227], [6.058, 9.112, 0.69], [10.793, 8.139, 9.797], [10.809, 2.03, 8.928], [1.609, 7.77, 0.716], [4.952, 2.923, 4.363], [0.538, 5.178, 2.853], [7.341, 10.89, 8.318], [7.528, 4.327, 8.715], [5.838, 6.365, 6.538], [2.748, 1.438, 4.128], [6.368, 6.694, 10.79], [8.129, 1.747, 1.669], [8.358, 1.746, 10.005], [1.32, 3.708, 10.11], [3.172, 2.978, 6.235], [2.88, 4.702, 8.154], [10.684, 10.161, 0.416], [9.774, 4.414, 9.504], [4.18, 9.35, 3.605], [7.285, 6.135, 4.701], [9.495, 3.598, 2.906], [2.105, 6.936, 9.314], [6.138, 2.794, 0.155], [2.008, 1.134, 10.89]], "Si": [[6.632, 3.6, 7.566], [9.643, 1.039, 5.162], [10.566, 5.261, 6.653], [3.264, 6.225, 8.46], [7.856, 6.939, 3.444], [7.368, 1.745, 0.251], [3.352, 2.838, 4.662], [10.087, 4.959, 3.512], [8.808, 9.076, 5.188], [9.917, 9.484, 10.122], [0.13, 3.603, 9.019], [4.704, 7.465, 6.198], [2.733, 7.089, 1.645], [3.541, 3.264, 7.774], [8.23, 2.63, 3.018], [2.21, 2.764, 0.103], [1.406, 8.13, 10.116], [5.849, 7.51, 1.083], [1.369, 0.591, 4.152], [1.906, 4.41, 2.519]], "Ti": [[9.341, 1.077, 8.544], [3.058, 0.109, 9.036], [1.434, 10.625, 0.929], [6.609, 9.76, 9.612]]}}, "structure_relaxed_by_dft": {"cubic_cell_side_angstrom": 10.988, "positions_angstrom": {"B": [[4.914, 3.042, 0.702], [6.706, 5.61, 5.797], [6.23, 9.79, 6.223], [1.674, 9.946, 6.499], [3.6, 8.154, 3.824], [0.088, 7.896, 6.504], [4.1, 10.129, 2.453], [5.697, 6.988, 9.618], [8.815, 4.779, 8.589], [5.98, 10.431, 1.108], [5.545, 3.182, 3.174], [6.781, 0.744, 7.36]], "O": [[0.493, 6.603, 6.687], [7.464, 9.231, 6.085], [6.93, 4.317, 6.156], [6.66, 0.225, 0.204], [3.119, 10.101, 1.549], [4.264, 7.44, 1.227], [9.163, 5.491, 7.463], [10.071, 10.453, 8.813], [2.506, 10.544, 7.402], [1.585, 10.328, 5.176], [4.735, 10.588, 9.35], [2.512, 7.718, 3.123], [2.614, 4.059, 3.934], [8.322, 8.439, 3.811], [8.45, 1.708, 4.308], [9.822, 8.089, 5.983], [1.728, 3.08, 1.622], [9.568, 10.44, 4.874], [5.266, 10.877, 2.144], [6.101, 0.182, 6.334], [0.369, 4.11, 7.478], [7.065, 2.057, 7.492], [5.095, 3.573, 7.989], [3.464, 7.16, 7.154], [2.032, 9.652, 10.037], [4.745, 3.194, 2.055], [3.084, 1.954, 8.622], [4.196, 7.288, 4.684], [10.205, 4.867, 5.123], [6.045, 8.154, 8.976], [1.007, 0.138, 2.639], [9.167, 6.161, 2.948], [3.795, 3.122, 10.915], [0.137, 1.516, 4.698], [5.126, 9.03, 6.358], [4.656, 6.203, 9.284], [6.87, 3.482, 3.116], [9.41, 1.298, 6.726], [6.673, 7.073, 2.364], [0.928, 8.881, 6.914], [2.74, 5.481, 1.641], [8.321, 9.243, 10.223], [6.063, 9.114, 0.682], [10.804, 8.135, 9.796], [10.827, 2.012, 8.913], [1.612, 7.755, 0.713], [4.955, 2.908, 4.365], [0.545, 5.175, 2.856], [7.34, 10.894, 8.327], [7.52, 4.348, 8.721], [5.852, 6.383, 6.54], [2.749, 1.434, 4.118], [6.362, 6.684, 10.797], [8.123, 1.747, 1.661], [8.378, 1.75, 10.003], [1.31, 3.704, 10.114], [3.169, 2.957, 6.243], [2.867, 4.7, 8.151], [10.692, 10.169, 0.402], [9.775, 4.399, 9.5], [4.183, 9.381, 3.599], [7.288, 6.124, 4.696], [9.501, 3.596, 2.897], [2.112, 6.946, 9.31], [6.136, 2.778, 0.137], [2.009, 1.135, 10.896]], "Si": [[6.623, 3.606, 7.583], [9.642, 1.037, 5.169], [10.567, 5.264, 6.647], [3.261, 6.224, 8.453], [7.859, 6.941, 3.449], [7.374, 1.742, 0.234], [3.357, 2.825, 4.669], [10.092, 4.959, 3.504], [8.811, 9.079, 5.211], [9.928, 9.481, 10.113], [0.127, 3.589, 9.014], [4.711, 7.477, 6.202], [2.74, 7.09, 1.65], [3.53, 3.257, 7.783], [8.235, 2.629, 3.011], [2.212, 2.766, 0.099], [1.412, 8.132, 10.121], [5.852, 7.513, 1.082], [1.368, 0.588, 4.162], [1.916, 4.409, 2.527]], "Ti": [[9.347, 1.066, 8.546], [3.068, 0.106, 9.048], [1.423, 10.649, 0.94], [6.629, 9.758, 9.62]]}}, "run_times": ["melt and quench on the learned potential PET-MAD-S 1.6 (with VASP's single points, to correct its pressure), 5 runs (102 atoms): 6,243 to 7,185 s each on 4 vCPUs (AMD EPYC).", "r²SCAN+rVV10 relaxation in VASP, 6 runs (102 atoms): 356 to 779 s each on 16 vCPUs (AMD EPYC, Intel Xeon).", "r²SCAN response to a field in VASP, 4 runs (102 atoms): 955 to 2,642 s each on 16 vCPUs (AMD EPYC, Intel Xeon).", "r²SCAN+rVV10 force constants in VASP, 4 runs (102 atoms): 492 to 704 s each on 16 vCPUs (AMD EPYC, Intel Xeon).", "r²SCAN+rVV10 elastic constants in VASP, 6 runs (102 atoms): 813 to 2,664 s each on 16 vCPUs (AMD EPYC, Intel Xeon).", "HSE06 levels in VASP, 4 runs (102 atoms): 145 to 294 s each on 16 vCPUs (AMD EPYC, Intel Xeon).", "r²SCAN optical spectrum in VASP, 4 runs (102 atoms): 525 to 1,085 s each on 16 vCPUs (AMD EPYC).", "r²SCAN response to a field in VASP (again, by damped steps, as the Born charges had missed their sum rule), 3 runs (102 atoms): 1,879 to 2,335 s each on 16 vCPUs (AMD EPYC).", "melt and quench on the learned potential PET-MAD-S 1.6 (102 atoms): 7,324 s on 4 vCPUs (AMD EPYC)."]}